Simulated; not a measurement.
{"formula": "La2MgPd4Sb3", "space_group": "P-4m2", "property": "electric field gradients and quadrupole couplings", "method": {"name": "r²SCAN", "program": "our DFT code", "known_error": "In our tests on 74 crystals, 83 quadrupole couplings of various elements lay typically 10% from the measured ones, and within 25% four times in five, though small ones can be far off."}, "notes": ["The gradients are for atoms at rest. Vzz is the tensor's principal value of largest size. A coupling is the size of eQVzz/h, for the isotope's tabulated quadrupole moment Q (Stone, IAEA, INDC(NDS)-0833, 2021). A site's number counts its element's sites in the structure's order.", "Spin–orbit coupling is left out, which can move the gradients at and beside Sb. In our tests it moved some heavy elements' by next to nothing, and Bi's in Bi₂Se₃ by over half."], "caution": "Some of these results are doubtful; see the notes after them.", "values": {"sites": {"La": {"Vzz_1e21_V_per_m2": 4.9, "asymmetry": 0.87, "isotope": "139La", "quadrupole_coupling_size_MHz": 24.4, "highest_NQR_line_MHz": 4.8}, "Mg": {"Vzz_1e21_V_per_m2": 0.11, "asymmetry": 0.0, "isotope": "25Mg", "quadrupole_coupling_size_MHz": 0.539, "highest_NQR_line_MHz": 0.162}, "Pd1": {"Vzz_1e21_V_per_m2": 0.18, "asymmetry": 0.0, "isotope": "105Pd", "quadrupole_coupling_size_MHz": 2.91, "highest_NQR_line_MHz": 0.873}, "Pd2": {"Vzz_1e21_V_per_m2": -0.07, "asymmetry": 0.0, "isotope": "105Pd", "quadrupole_coupling_size_MHz": 1.09, "highest_NQR_line_MHz": 0.327}, "Pd3": {"Vzz_1e21_V_per_m2": 7.67, "asymmetry": 0.22, "isotope": "105Pd", "quadrupole_coupling_size_MHz": 122, "highest_NQR_line_MHz": 36.4}, "Sb1": {"Vzz_1e21_V_per_m2": -5.0, "asymmetry": 0.0, "Vzz_axis": "along c", "isotope": "121Sb", "quadrupole_coupling_size_MHz": 65.7, "highest_NQR_line_MHz": 19.7}, "Sb2": {"Vzz_1e21_V_per_m2": 5.33, "asymmetry": 0.96, "Vzz_axis": "along c (towards a neighbouring Pd)", "isotope": "121Sb", "quadrupole_coupling_size_MHz": 70.0, "highest_NQR_line_MHz": 18.6}}}, "structure": {"cell": {"a": 4.52, "c": 10.939}, "sites": [["La", "2g", 0, 0.5, 0.2649], ["Mg", "1a", 0, 0, 0], ["Pd", "1c", 0.5, 0.5, 0.5], ["Pd", "1d", 0, 0, 0.5], ["Pd", "2g", 0, 0.5, 0.8707], ["Sb", "1b", 0.5, 0.5, 0], ["Sb", "2g", 0, 0.5, 0.6334]], "relaxed_in": "r²SCAN", "starting_structure": "a calculated one from the Alexandria database"}, "ground_state": {"method": "r²SCAN", "program": "our DFT code", "energy_above_hull_meV_per_atom": 31, "magnetic_order": "none"}, "notes_on_the_results": {"notes": ["By Löwdin's projections, Sb1's p orbital along the axis of Vzz holds 1.28 electrons, and the two across it 1.32 each on average; Sb2's p orbital along the axis of Vzz holds 1.18 electrons, and the two across it 1.23 each on average. These counts move charge from anions to cations, so they compare only between sites with like neighbours, and to about 0.03 electron. In our tests an imbalance of under 0.2 electron followed the gradient poorly.", "The gradient at Pd1, Pd2 and Pd3 is what is left of large parts that cancel. In our repeats of gradients over 0.3 × 10²¹ V/m² that passed our other checks, our DFT code's and VASP's sizes differed by over a quarter at 3 of 36 sites of Pd and 12 of 55 of Pt.", "At La, Mg, Pd1, Pd2 and Pd3, a coarser mesh of k-points may change the gradient by up to a quarter, or by 0.04 × 10²¹ V/m² where it is small.", "Where the asymmetry is near 1, Vzz's sign and axis say little."]}, "run_times": {"this_property": ["Our DFT code, r²SCAN single point with electric field gradients (10 atoms, 1,690 k-points): 38 s on 16 vCPUs (AMD EPYC).", "Our DFT code, r²SCAN single point with electric field gradients (10 atoms, 784 k-points): 52 s on 4 vCPUs (AMD EPYC).", "Our DFT code, r²SCAN single point (10 atoms, 384 k-points): 50 s on 4 vCPUs (AMD EPYC).", "Together these used 17 vCPU-minutes."]}}